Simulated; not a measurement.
{"title": "On NiCl₂(10-14) with one added NiCl₂ unit, one Ni atom takes 2 NMe₂ in exchange for the surface's halide", "sort": "ligand exchange", "process": "A model of a step in thermal atomic layer etching. Materials and reagents are varied systematically, so this pair needn't be a known or workable etch.", "surface": "NiCl₂(10-14) with one added NiCl₂ unit. The reacting atom is the added Ni. As prepared it has 4 Cl as neighbours, of which 1 Cl is terminal. But the starting surface here is a rebuilt form that a search found, 0.07 eV below the prepared one in r²SCAN+rVV10, in which the Ni atom has moved 2.9 Å and has 4 Cl as neighbours.", "notation": "Each energy is that of its equation's right side less the left, so it's negative where energy is released. What isn't in square brackets is a gas. NMe₂ is dimethylamide.", "series": [{"series": "On chlorides, heavier halides and chlorinated surfaces, a metal atom takes 2 NMe₂ in exchange for the surface's halide", "what_changes": "the surface", "here": "NiCl₂(10-14) with one added NiCl₂ unit"}, {"series": "On NiCl₂(10-14) with one added NiCl₂ unit, one Ni atom takes 2 of an anionic ligand in exchange for the surface's halide", "what_changes": "the ligand", "here": "NMe₂"}, {"series": "On NiCl₂(10-14) with one added NiCl₂ unit, one Ni atom takes one NMe₂ after another", "what_changes": "their number", "here": 2}, {"series": "On chlorides, heavier halides and chlorinated surfaces, a metal atom takes as many NMe₂ as its valence", "what_changes": "the surface", "here": "NiCl₂(10-14) with one added NiCl₂ unit"}], "method": {"slab": "The slab was cut from the crystal, at r²SCAN+rVV10's lattice, as a stoichiometric and nonpolar one whose ending the learned potential PET-MAD chose. Both its sides were relaxed in r²SCAN+rVV10 before its lowest atoms were held. One formula unit was then put on top, in the lowest place that the potential found, as a model of a rough surface. Its ions start in high spin, all parallel. The searches for lower electronic states keep that order, and no Hubbard U is used. For this record DFT relaxed all but the 18 held atoms of the slab's 75 (Ni₂₅Cl₅₀), in a periodic cell of 12.48 by 12.48 Å at 112° (1.44 nm²) that is 30 Å high.", "dft": "Plane-wave PAW DFT in our DFT code, with a cutoff of 570 eV (around which the plane waves fade out), the Γ point alone, Gaussian smearing of 0.02 eV and a dipole correction. Each gas is one molecule in a box, at the same cutoff. Structures were converged on r²SCAN+rVV10's own forces, to 0.03 eV/Å unless a doubt says otherwise, by our optimiser, in which a learned potential only chooses the next point. Each energy is then a single point with a search for lower electronic states, magnetic ones included. The values in HSE06-D3(BJ), rev-vdW-DF2, RPBE and ωB97M-V are such single points on r²SCAN+rVV10's structures, and not those methods' own minima or saddles. RPBE has no dispersion term, so can put a state that dispersion binds, as it does a large adsorbed molecule, far too high.", "search": "Each changed surface was searched with the potential PET-MAD-S 1.6, learned from r²SCAN without spin, with D3(BJ) added, in 144 to 480 relaxations from random starts, short hot dynamics, ligands placed anew and hops of anions. That potential was shown Mg in place of Ni, and Zn for the reacting atom. The lowest forms were then annealed and ranked again by a second learned potential, for further starts. Only forms in which every ligand is whole and bonded to the reacting atom, and no other metal atom has moved by over 1.6 Å, were counted. Those counts include a deeper search, from new starts and with more moves of anions, for the surface with 2 NMe₂ on its Ni atom and 2 Cl fewer and the surface without its Ni atom and 2 Cl. The vacancy was also searched without the limit on moves, which gained 0.1 eV at most. More starts were then made from these states' forms and their relatives' (with other ligands, or more or fewer, on this slab or a like one), and most were first relaxed and ranked with a second learned potential. Such a start led DFT to the given form of [the starting surface]. This record's counts and times leave out that ranking, and the starts that weren't kept. Molecules' shapes and spins were searched with the learned potential OrbMol-v2. DFT relaxed the lowest one or few of each, and its own lowest is given. A lower form may exist.", "crystal": "The bulk crystal is NiCl₂ in the space group R-3m, relaxed in r²SCAN+rVV10, with a 7×7×7 mesh of k-points. It starts as a ferromagnet, and its largest moment in μB ends at 1.7 in HSE06-D3(BJ), 1.5 in RPBE, 1.4 in rev-vdW-DF2, 1.6 in r²SCAN+rVV10 and 1.7 in ωB97M-V."}, "known_errors": ["This sort missed our check against the temperatures at which chlorosilanes and TiCl₄ begin to etch fluoride powders, which tests only an order. Over 17 cases, the energy of an atom's whole removal from one flat face in r²SCAN+rVV10 put 28 of 38 like pairs (74%) in the measured order, where the mark was 75% and chance gives 50%. Those cases rest on seven slabs, and no other ligand or sort of surface was tested.", "A search with twice the effort and another seed led DFT to a form of one of the changed surfaces over 0.1 eV lower in 11 of 46 repeated cases (by up to 1.33 eV). Those repeats were made without any deeper search. On halides, slabs with 1.5 to 2.1 times the atoms changed 12 cases' energies by 0.076 eV on average (2.1% of their mean size), and by at most 0.22. VASP, on the same structures and where it found the same total moments, changed 26 cases' energies by 0.035 eV on average (1.3% of their mean size), and by at most 0.18. A finer k-mesh changed 24 cases' energies by 0.007 eV on average (0.2% of their mean size), and by at most 0.08.", "With two or more ligands on the atom, one search alone can miss a far lower form. ", "Molecules and crystals passed our check of the changes between like cases, against measured or tabulated enthalpies, which include the vibrations that these energies lack. r²SCAN+rVV10's mean errors, with their shares of the enthalpies' mean size, were 0.17 eV (5%) for 19 sublimations of halides, 0.10 eV (9%) for 13 gaseous dimers and adducts, 0.31 eV (33%) for 9 gas reactions that each exchange two to four F for Cl (half of it from InF₃ alone) and 0.33 eV (35%) for 4 reactions that form gaseous acetylacetonates. In the first two groups its values mostly lie above the enthalpies. On r²SCAN+rVV10's structures the four shares were 4, 8, 50 and 52% in HSE06-D3(BJ); 11, 10, 39 and 46% in rev-vdW-DF2; 43, 42, 41 and 53% in RPBE; 4, 5, 35 and 24% in ωB97M-V.", "Energies are electronic ones, extrapolated to no smearing, with no zero-point, thermal or entropy terms and no spin–orbit coupling. They hold for this slab and coverage, and the slab's size wasn't varied for this case.", "These are differences between minima. No barrier was calculated, nor any decomposition of the ligands, and each gas is the one written molecule, though some would condense or form larger ones."], "doubts": ["Some of these results are doubtful; see the notes after them."], "values": [{"quantity": "energy to take up the last ligand from its acid", "definition": "[the surface with 1 NMe₂ on its Ni atom and 1 Cl fewer] + HNMe₂ → [the surface with 2 NMe₂ on its Ni atom and 2 Cl fewer] + HCl", "eV": {"r²SCAN+rVV10": 0.57, "HSE06-D3(BJ)": 0.61, "rev-vdW-DF2": 0.34, "RPBE": 0.9}, "agreement": "The 3 methods with dispersion agree on the sign, and span 0.27 eV, or 47% of r²SCAN+rVV10's value. RPBE, without dispersion, has the same sign as r²SCAN+rVV10."}, {"quantity": "energy for the atom to leave with its ligands", "definition": "[the surface with 2 NMe₂ on its Ni atom and 2 Cl fewer] → [the surface without its Ni atom and 2 Cl] + Ni(NMe₂)₂", "eV": {"r²SCAN+rVV10": 2.39, "HSE06-D3(BJ)": 2.44, "rev-vdW-DF2": 1.62, "RPBE": 0.05}, "agreement": "The 3 methods with dispersion agree on the sign, and span 0.82 eV, or 34% of r²SCAN+rVV10's value. RPBE, without dispersion, has the same sign as r²SCAN+rVV10."}, {"quantity": "energy for the atom to leave as its plain halide", "definition": "[the starting surface] → [the surface without its Ni atom and 2 Cl] + NiCl₂", "eV": {"r²SCAN+rVV10": 1.54, "HSE06-D3(BJ)": 1.44, "rev-vdW-DF2": 1.03, "ωB97M-V": 1.49}}, {"quantity": "energy of the whole removal from this site", "definition": "[the starting surface] + 2 HNMe₂ → [the surface without its Ni atom and 2 Cl] + Ni(NMe₂)₂ + 2 HCl", "eV": {"r²SCAN+rVV10": 3.25, "HSE06-D3(BJ)": 3.47, "rev-vdW-DF2": 2.05, "RPBE": 1.52, "ωB97M-V": 3.63}, "agreement": "The 4 methods with dispersion agree on the sign, and span 1.58 eV, or 49% of r²SCAN+rVV10's value. RPBE, without dispersion, has the same sign as r²SCAN+rVV10."}, {"quantity": "energy of the whole removal from the bulk crystal", "definition": "[one Ni atom's share of the bulk crystal] + 2 HNMe₂ → Ni(NMe₂)₂ + 2 HCl", "eV": {"r²SCAN+rVV10": 4.32, "HSE06-D3(BJ)": 4.59, "rev-vdW-DF2": 3.05, "RPBE": 2.28, "ωB97M-V": 4.76}, "agreement": "The 4 methods with dispersion agree on the sign, and span 1.71 eV, or 40% of r²SCAN+rVV10's value. RPBE, without dispersion, has the same sign as r²SCAN+rVV10."}], "notes": ["With 1 NMe₂, the Ni atom has moved 3.4 Å from its place in the rebuilt surface.", "With 2 NMe₂, the Ni atom has moved 3.4 Å from its place in the rebuilt surface.", "In RPBE and rev-vdW-DF2 a slab has next to no gap where r²SCAN+rVV10 gives it one, so those values are less sure.", "In HSE06-D3(BJ) the atoms' moments differ much from r²SCAN+rVV10's in Ni(NMe₂)₂.", "rev-vdW-DF2's values are less sure, since the program warned of the surface with 1 NMe₂ on its Ni atom and 1 Cl fewer and the surface with 2 NMe₂ on its Ni atom and 2 Cl fewer (lower energy magnetic state).", "RPBE's values are less sure, since the program warned of the starting surface and the surface with 1 NMe₂ on its Ni atom and 1 Cl fewer (lower energy magnetic state).", "In ωB97M-V the atoms' moments differ much from r²SCAN+rVV10's in Ni(NMe₂)₂."], "states": {"about": "All of these are r²SCAN+rVV10's, unless a key names another method. An atom's number is its place in the cell, and a bonded neighbour is any atom within about 1.3 times the sum of the covalent radii. Atoms' moments are Hirshfeld's. A slab's gap and edges are those of the whole thin slab at its k-points, surface states and underside included, so they aren't the material's own. Where a molecule has no bound empty level, its LUMO is a state of its box. The dipole is the whole cell's, and is positive where its positive end is on top. Numbers differ from state to state. Positions are those of the reacting atom, its ligands and their bonded neighbours, or of the atoms around a vacancy, with the vacuum along +z.", "each": [{"state": "the starting surface", "formula": "Ni₂₅Cl₅₀", "other_starts_relaxed_by_dft_lie_higher_by_eV": [0.07], "bonded_neighbours_Å": {"Ni73": "Cl74 2.17, Cl75 2.17, Cl66 2.31, Cl57 2.39"}, "bonds_that_tie_it_to_the_surface_Å": {"Ni73": [2.17, 2.17, 2.31, 2.39]}, "bader_charges_e": {"Ni73": 1.08}, "moments_muB": {"cell": 50.0, "Ni73": 1.66, "sizes on the other Ni": "1.59 to 1.62"}, "gap_eV": {"r²SCAN+rVV10": 1.29, "HSE06-D3(BJ)": 3.14}, "band_edges_from_the_vacuum_eV": {"r²SCAN+rVV10": {"highest_filled": -6.88, "lowest_empty": -5.59}, "HSE06-D3(BJ)": {"highest_filled": -7.68, "lowest_empty": -4.53}}, "dipole_e_Å": -0.1, "positions_Å": "Cl57 4.58 16.04 13.82; Cl66 2.78 13.38 14.08; Ni73 3.72 14.78 15.66; Cl74 5.49 13.60 16.13; Cl75 1.97 15.98 16.12"}, {"state": "the surface with 1 NMe₂ on its Ni atom and 1 Cl fewer", "formula": "Ni₂₅C₂H₆NCl₄₉", "other_starts_relaxed_by_dft_lie_higher_by_eV": [0.0, 0.0, 0.08, 0.09], "bonded_neighbours_Å": {"Ni73": "N75 1.90, Cl74 2.17, Cl61 2.33, Cl58 2.42"}, "bonds_that_tie_it_to_the_surface_Å": {"Ni73": [2.17, 2.33, 2.42]}, "ligands'_bonds_to_metal_atoms_Å": ["NMe₂: N75–Ni24 2.01, N75–Ni73 1.90"], "rise_from_its_starting_place_Å": -0.08, "bader_charges_e": {"Ni73": 1.04, "N75": -1.11, "sum over the ligands": -0.36}, "moments_muB": {"cell": 50.0, "Ni73": 1.62, "N75": 0.18, "sizes on the other Ni": "1.58 to 1.62"}, "gap_eV": {"r²SCAN+rVV10": 1.06, "HSE06-D3(BJ)": 2.92}, "dipole_e_Å": 0.35}, {"state": "the surface with 2 NMe₂ on its Ni atom and 2 Cl fewer", "formula": "Ni₂₅C₄H₁₂N₂Cl₄₈", "other_starts_relaxed_by_dft_lie_higher_by_eV": [0.0, 0.47, 0.48], "bonded_neighbours_Å": {"Ni73": "N74 1.91, N83 1.91, Cl61 2.35, Cl58 2.44"}, "bonds_that_tie_it_to_the_surface_Å": {"Ni73": [2.35, 2.44]}, "ligands'_bonds_to_metal_atoms_Å": ["NMe₂: N74–Ni24 2.02, N74–Ni73 1.91", "NMe₂: N83–Ni23 2.02, N83–Ni73 1.91"], "rise_from_its_starting_place_Å": 0.01, "bader_charges_e": {"Ni73": 1.06, "N74": -1.13, "N83": -1.13, "sum over the ligands": -0.84}, "moments_muB": {"cell": 50.0, "Ni73": 1.69, "sizes on the other Ni": "1.57 to 1.62"}, "gap_eV": {"r²SCAN+rVV10": 0.77, "HSE06-D3(BJ)": 2.77}, "band_edges_from_the_vacuum_eV": {"r²SCAN+rVV10": {"highest_filled": -5.01, "lowest_empty": -4.24}, "HSE06-D3(BJ)": {"highest_filled": -5.83, "lowest_empty": -3.06}}, "dipole_e_Å": 0.79, "positions_Å": "Ni23 4.82 13.79 13.82; Ni24 8.11 11.57 13.82; Cl58 7.47 14.16 13.80; Cl61 5.62 11.42 14.09; Ni73 6.59 12.85 15.67; N74 8.16 11.79 15.83; C75 7.92 10.57 16.61; C76 9.29 12.52 16.40; H77 7.08 10.02 16.20; H78 7.71 10.82 17.66; H79 8.80 9.92 16.58; H80 9.48 13.44 15.84; H81 10.21 11.92 16.37; H82 9.10 12.78 17.45; N83 5.01 13.92 15.82; C84 5.26 15.24 16.40; C85 3.97 13.24 16.61; H86 5.57 15.16 17.45; H87 4.36 15.86 16.37; H88 6.04 15.76 15.84; H89 3.77 12.25 16.20; H90 3.03 13.80 16.58; H91 4.28 13.14 17.66"}, {"state": "HNMe₂", "formula": "C₂H₇N", "bonded_neighbours_Å": {"H1": "N2 1.01"}, "bader_charges_e": {"H1": 0.34, "N2": -1.03}}, {"state": "HCl", "formula": "HCl", "bonded_neighbours_Å": {"H1": "Cl2 1.28"}, "bader_charges_e": {"H1": 0.29, "Cl2": -0.29}}, {"state": "the surface without its Ni atom and 2 Cl", "formula": "Ni₂₄Cl₄₈", "other_starts_relaxed_by_dft_lie_higher_by_eV": [0.0], "bonded_neighbours_Å": {"Cl57": "Ni16 2.41, Ni22 2.41, Ni23 2.41", "Cl65": "Ni22 2.30, Ni23 2.30", "Ni22": "Cl64 2.30, Cl65 2.30, Cl46 2.32, Cl55 2.41, Cl57 2.41", "Ni23": "Cl60 2.30, Cl65 2.30, Cl48 2.32, Cl72 2.41, Cl57 2.41", "Cl72": "Ni19 2.41, Ni23 2.41, Ni24 2.41", "Ni24": "Cl60 2.30, Cl61 2.30, Cl58 2.32, Cl72 2.41, Cl59 2.41", "Ni19": "Cl53 2.38, Cl50 2.39, Cl51 2.39, Cl58 2.39, Cl48 2.39, Cl72 2.41"}, "moments_muB": {"cell": 48.0, "sizes on the other Ni": "1.59 to 1.62"}, "gap_eV": {"r²SCAN+rVV10": 1.77, "HSE06-D3(BJ)": 3.66}, "dipole_e_Å": -0.01, "positions_Å": "Ni19 12.09 2.51 11.15; Ni22 6.80 3.92 13.48; Ni23 9.66 1.99 13.48; Ni24 12.52 0.06 13.48; Cl57 9.17 4.35 13.55; Cl65 7.41 1.73 13.86; Cl72 12.03 2.42 13.55"}, {"state": "Ni(NMe₂)₂", "formula": "NiC₄H₁₂N₂", "other_starts_relaxed_by_dft_lie_higher_by_eV": [0.0], "bonded_neighbours_Å": {"Ni1": "N2 1.74, N11 1.74"}, "bader_charges_e": {"Ni1": 0.64, "N2": -1.07, "N11": -1.07}, "homo_lumo_gap_eV": {"r²SCAN+rVV10": 1.43, "HSE06-D3(BJ)": 2.26}, "positions_Å": "Ni1 9.03 9.49 9.03; N2 9.79 8.21 9.93; C3 9.14 6.98 10.32; C4 11.16 8.24 10.38; H5 8.11 6.97 9.97; H6 9.15 6.86 11.41; H7 9.66 6.11 9.90; H8 11.65 9.17 10.08; H9 11.22 8.15 11.47; H10 11.73 7.40 9.96; N11 8.26 10.76 8.14; C12 8.91 11.99 7.74; C13 6.89 10.73 7.68; H14 9.94 12.01 8.09; H15 8.39 12.86 8.16; H16 8.90 12.10 6.65; H17 6.40 9.80 7.98; H18 6.32 11.57 8.10; H19 6.84 10.81 6.59"}, {"state": "NiCl₂", "formula": "NiCl₂", "bonded_neighbours_Å": {"Ni1": "Cl3 2.04, Cl2 2.04"}, "bader_charges_e": {"Ni1": 0.99, "Cl3": -0.49}, "moments_muB": {"molecule": 2.0, "Ni1": 1.55, "Cl2": 0.22, "Cl3": 0.22}}]}, "notes_on_the_results": {"doubts": ["The program warned of the electronic state or energy of Ni(NMe₂)₂ (changed spin)."]}, "run_times": ["r²SCAN+rVV10 relaxation in our DFT code, with the learned potential PET-MAD choosing the steps, 14 runs (72 to 91 atoms): 136 to 1,333 s each on 16 vCPUs (AMD EPYC, Intel Xeon, Intel Xeon 6975P-C).", "r²SCAN+rVV10 single point in our DFT code, with a search for lower electronic states, 14 runs (72 to 91 atoms): 109 to 737 s each on 16 vCPUs (AMD EPYC, AMD EPYC 9755, Intel Xeon, Intel Xeon Platinum 8259CL).", "search for low forms with the learned potential PET-MAD and D3(BJ), 7 runs (72 to 91 atoms): 688 to 1,712 s each on 16 vCPUs (AMD EPYC, Intel Xeon).", "search for low forms with the learned potential PET-MAD and D3(BJ) (75 atoms): 799 s on 32 vCPUs (AMD EPYC).", "rev-vdW-DF2 single point in our DFT code, with a search for lower electronic states, 4 runs (72 to 91 atoms): 93 to 314 s each on 16 vCPUs (AMD EPYC, AMD EPYC 9755, Intel Xeon).", "RPBE single point in our DFT code, with a search for lower electronic states, 4 runs (72 to 91 atoms): 63 to 188 s each on 16 vCPUs (AMD EPYC, AMD EPYC 9755, Intel Xeon).", "HSE06-D3(BJ) single point in our DFT code, with a search for lower electronic states, 3 runs (75 to 91 atoms): 23 to 25 s each on one H100.", "ωB97M-V single point in our DFT code, with a search for lower electronic states (75 atoms): 65 s on one H100.", "anneals by molecular dynamics, and relaxations with a learned potential, and not DFT, 4 runs (72 to 91 atoms): 84 to 115 s each on one shared H100.", "search for a molecule's low forms with the learned potential OrbMol-v2, 4 runs (2 to 19 atoms): 9 to 186 s each on 8 vCPUs (AMD EPYC).", "r²SCAN+rVV10 relaxation of a molecule in our DFT code, with the learned potential OrbMol-v2 choosing the steps, 6 runs (2 to 19 atoms): 13 to 1,852 s each on 16 vCPUs (AMD EPYC, Intel Xeon).", "r²SCAN+rVV10 single point of a molecule in our DFT code, with a search for lower electronic states, 4 runs (2 to 19 atoms): 37 to 1,194 s each on 8 vCPUs (AMD EPYC, Intel Xeon).", "rev-vdW-DF2 single point of a molecule in our DFT code, with a search for lower electronic states, 3 runs (2 to 10 atoms): 21 to 54 s each on 8 vCPUs (AMD EPYC).", "RPBE single point of a molecule in our DFT code, with a search for lower electronic states, 3 runs (2 to 10 atoms): 9 to 25 s each on 8 vCPUs (AMD EPYC).", "HSE06-D3(BJ) single point of a molecule in our DFT code, with a search for lower electronic states, 2 runs (2 to 10 atoms): 17 to 29 s each on 8 vCPUs (AMD EPYC).", "ωB97M-V single point of a molecule in our DFT code, with a search for lower electronic states, 2 runs (2 to 10 atoms): 60 to 83 s each on 8 vCPUs (AMD EPYC).", "HSE06-D3(BJ) single point in our DFT code, with a search for lower electronic states (72 atoms): 20 s on one H200.", "ωB97M-V single point in our DFT code, with a search for lower electronic states (72 atoms): 67 s on one H200.", "r²SCAN+rVV10 single point of a molecule in our DFT code, with a search for lower electronic states (19 atoms): 496 s on 16 vCPUs (Intel Xeon).", "rev-vdW-DF2 single point of a molecule in our DFT code, with a search for lower electronic states (19 atoms): 88 s on 16 vCPUs (AMD EPYC).", "RPBE single point of a molecule in our DFT code, with a search for lower electronic states (19 atoms): 123 s on 16 vCPUs (Intel Xeon).", "HSE06-D3(BJ) single point of a molecule in our DFT code, with a search for lower electronic states (19 atoms): 260 s on 16 vCPUs (AMD EPYC).", "a run of our DFT code that needed more memory (19 atoms): 573 s on 16 vCPUs (Intel Xeon).", "ωB97M-V single point of a molecule in our DFT code, with a search for lower electronic states (19 atoms): 940 s on 32 vCPUs (Intel Xeon).", "HSE06-D3(BJ) single point of a molecule in our DFT code, with a search for lower electronic states (3 atoms): 13 s on one H200.", "ωB97M-V single point of a molecule in our DFT code, with a search for lower electronic states (3 atoms): 22 s on one H200.", "r²SCAN+rVV10 single point of the bulk crystal in our DFT code, with a search for lower electronic states (3 atoms): 4 s on 16 vCPUs (AMD EPYC).", "rev-vdW-DF2 single point of the bulk crystal in our DFT code, with a search for lower electronic states (3 atoms): 5 s on 16 vCPUs (AMD EPYC).", "RPBE single point of the bulk crystal in our DFT code, with a search for lower electronic states (3 atoms): 4 s on 16 vCPUs (AMD EPYC).", "HSE06-D3(BJ) single point of the bulk crystal in our DFT code, with a search for lower electronic states (3 atoms): 46 s on 16 vCPUs (AMD EPYC).", "ωB97M-V single point of the bulk crystal in our DFT code, with a search for lower electronic states (3 atoms): 14 s on one H200."]}